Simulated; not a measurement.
{"formula": "FeAuF6", "space_group": "R-3", "property": "phonon spectrum", "method": {"name": "harmonic phonons by finite displacements in r²SCAN+U", "program": "The DFT code for the forces and phonopy 4.13 for the interpolation, with our own scripts for the force constants and sums", "known_error": "In our tests of r²SCAN on magnetic insulators, mostly with a U, the highest optical frequency at Γ, without any longitudinal shift, was typically 1% from the measured one and at worst 35% (17 crystals), and the entropy, which lacks the spins' part, up to 22% too low (4)."}, "notes": ["The force constants are from frozen waves at 4 distinct wavevectors, on a superlattice that is at least 10 Å across.", "The LO–TO splitting is from Born charges and ε∞ found by perturbation theory with PBEsol+U, on the crystal as relaxed in PBEsol+U, with a U of 2.5 eV on Au and 3.5 eV on Fe, so the longitudinal modes and the highest frequency are less sure than the rest.", "The optical frequencies at Γ are without the shift of the longitudinal modes.", "The sums over the modes are given whether or not the crystal survives to each temperature, and leave out anharmonicity, thermal expansion and the spins' part.", "The forces are those of its calculated ferrimagnetic order at 0 K.", "An instability between the calculated wavevectors could be missed, as could a weak one to a uniform strain.", "The Debye temperature is that of a Debye spectrum with the same mean frequency, and can lie far from the usual one, which rests on the sound waves.", "The dispersion's lines are in the reciprocal axes of the conventional cell, and run from Γ up to the wave that doubles the primitive cell. A point with * is interpolated, which is least sure for the lowest branches, and can make a real mode imaginary. At ζ = 0 the longitudinal modes have their shift for that direction.", "Wavevectors q are in the reciprocal axes of the conventional cell.", "The values leave out spin–orbit coupling.", "The remaining notes are on the crystal's structure and ground state.", "r²SCAN+U can choose the wrong magnetic order, or give one to a crystal that really has none."], "caution": "The crystal's structure or ground state is in some doubt; see the notes after the results.", "structure": {"cell": {"a": 5.136, "c": 14.135}, "sites": [["Fe", "3a", 0, 0, 0], ["Au", "3b", 0, 0, 0.5], ["F", "18f", 0.0168, 0.3735, 0.7457]], "relaxed_in": "r²SCAN+U (U = 2.5 eV on Fe)", "starting_structure": "a calculated one, made by putting other elements into a structure from the Materials Project or the Crystallography Open Database and relaxing it with the learned potential PET-OMat"}, "values": {"has_imaginary_modes": false, "highest_frequency_cm-1": 584, "optical_frequencies_at_gamma_cm-1": [123, 123, 153, 153, 164, 182, 182, 210, 214, 243, 268, 268, 326, 326, 332, 411, 411, 473, 478, 478, 550], "highest_longitudinal_frequency_at_gamma_cm-1": 578, "frequencies_at_zone_boundary_cm-1": {"q = (0, 1/2, 1)": [55, 58, 80, 114, 118, 143, 152, 156, 174, 184, 204, 223, 226, 246, 274, 335, 343, 370, 411, 472, 475, 477, 496, 525], "q = (1/2, 0, 1/2)": [72, 86, 100, 104, 114, 126, 142, 154, 177, 180, 217, 224, 262, 280, 284, 299, 304, 337, 438, 440, 464, 465, 561, 574], "q = (0, 0, 3/2)": [88, 88, 100, 100, 105, 131, 166, 166, 167, 167, 209, 212, 284, 284, 284, 298, 298, 326, 439, 439, 465, 465, 564, 584]}, "dispersion_cm-1": {"(ζ, 0, 0)": {"ζ = 0": [0, 0, 0, 123, 123, 153, 155, 164, 182, 194, 210, 214, 243, 268, 268, 326, 332, 343, 411, 411, 473, 478, 550, 570], "ζ = 3/8*": [54, 70, 83, 110, 127, 131, 143, 163, 171, 184, 215, 221, 246, 274, 286, 299, 323, 343, 426, 440, 466, 473, 555, 565], "ζ = 3/4*": [58, 78, 97, 113, 122, 130, 147, 158, 169, 184, 202, 221, 254, 273, 286, 303, 316, 349, 430, 436, 460, 482, 551, 564], "ζ = 9/8*": [62, 70, 88, 113, 118, 141, 150, 163, 172, 177, 204, 220, 262, 273, 281, 305, 323, 332, 425, 437, 467, 476, 556, 574], "ζ = 3/2": [55, 58, 80, 114, 118, 143, 152, 156, 174, 184, 204, 223, 226, 246, 274, 335, 343, 370, 411, 472, 475, 477, 496, 525]}, "(ζ, ζ, 0)": {"ζ = 0": [0, 0, 0, 123, 123, 153, 155, 164, 182, 194, 210, 214, 243, 268, 268, 326, 332, 343, 411, 411, 473, 478, 550, 570], "ζ = 1/6*": [41, 58, 67, 120, 122, 140, 148, 162, 174, 183, 214, 223, 245, 275, 281, 304, 317, 349, 421, 432, 466, 478, 555, 567], "ζ = 1/4*": [57, 78, 92, 112, 117, 130, 142, 158, 169, 191, 216, 220, 243, 277, 284, 289, 324, 355, 429, 437, 463, 478, 550, 561], "ζ = 1/3*": [69, 78, 88, 112, 124, 126, 142, 152, 172, 195, 208, 220, 240, 264, 277, 303, 339, 359, 430, 439, 467, 477, 539, 546], "ζ = 1/2": [55, 58, 80, 114, 118, 143, 152, 156, 174, 184, 204, 223, 226, 246, 274, 335, 343, 370, 411, 472, 475, 477, 496, 525]}, "(0, 0, ζ)": {"ζ = 0": [0, 0, 0, 123, 123, 153, 153, 165, 182, 182, 214, 234, 243, 268, 268, 326, 326, 333, 411, 411, 478, 478, 550, 578], "ζ = 3/8*": [27, 27, 35, 122, 122, 154, 154, 162, 180, 180, 211, 229, 251, 270, 270, 322, 322, 332, 415, 415, 477, 477, 552, 579], "ζ = 3/4*": [52, 52, 67, 118, 118, 153, 156, 156, 176, 176, 207, 223, 266, 274, 274, 313, 313, 330, 424, 424, 474, 474, 557, 581], "ζ = 9/8*": [74, 74, 92, 110, 110, 140, 161, 161, 171, 171, 206, 217, 278, 280, 280, 303, 303, 328, 434, 434, 468, 468, 562, 583], "ζ = 3/2": [88, 88, 100, 100, 105, 131, 166, 166, 167, 167, 209, 212, 284, 284, 284, 298, 298, 326, 439, 439, 465, 465, 564, 584]}}, "density_of_states": {"bin_width_cm-1": 40, "percent_of_modes": [1, 8, 9, 15, 10, 9, 9, 6, 8, 0, 6, 10, 1, 6, 2]}, "mean_frequency_cm-1": 265, "mean_frequency_by_element_cm-1": {"Fe": 275, "Au": 139, "F": 284}, "debye_temperature_of_the_mean_frequency_K": 508, "widest_gap_cm-1": 41, "branch_groups": [{"branches": 18, "range_cm-1": [0, 370], "kinetic_energy_percent": {"F": 70, "Au": 16, "Fe": 14}}, {"branches": 4, "range_cm-1": [411, 483], "kinetic_energy_percent": {"F": 89}}, {"branches": 2, "range_cm-1": [496, 584], "kinetic_energy_percent": {"F": 91}}], "zero_point_energy_meV_per_atom": 49.3, "vibrational_free_energy_meV_per_atom": {"50 K": 49, "100 K": 46, "200 K": 33, "298 K": 11, "600 K": -96, "1000 K": -296}, "vibrational_entropy_J_per_K_mol_atoms": {"50 K": 2.2, "100 K": 7.4, "200 K": 17.6, "298 K": 25.5, "600 K": 41.5, "1000 K": 53.9}, "isochoric_heat_capacity_J_per_K_mol_atoms": {"50 K": 4.6, "100 K": 10.9, "200 K": 18.2, "298 K": 21.3, "600 K": 23.9, "1000 K": 24.6}, "isochoric_specific_heat_at_298_K_J_per_g_K": 0.463, "mean_on_site_force_constant_N_per_m": {"Fe": 311, "Au": 364, "F": 115}, "rms_displacement_along_one_axis_at_298_K_Å": {"Fe": 0.082, "Au": 0.079, "F": 0.119}, "rms_displacement_along_one_axis_at_0_K_Å": {"Fe": 0.04, "Au": 0.031, "F": 0.066}, "rms_displacement_by_axis_at_298_K_Å": {"Fe": {"c": 0.079, "perpendicular to c": 0.084}, "Au": {"c": 0.076, "perpendicular to c": 0.081}, "F": {"c": 0.124, "perpendicular to c": 0.117}}}, "ground_state": {"method": "r²SCAN+U", "program": "dft", "energy_above_hull_meV_per_atom": 88, "magnetic_order": "ferrimagnetic"}, "notes_on_the_results": {"notes": ["The zone's boundary is listed only where a wave doubles the cell. The softest mode there has 65% of its kinetic energy on Au, 21% on F and 14% on Fe.", "The remaining notes are on the crystal's structure and ground state.", "The crystal has moments on Au, which has no U, and in our tests on such compounds the gap in r²SCAN+U was typically a third of HSE06's."]}, "run_times": {"this_property": ["r²SCAN+U single point (8 atoms, 6×6×6 k-mesh, spin-polarised): 10 s on 4 vCPUs (Intel Xeon).", "r²SCAN+U single point, 42 runs (spin-polarised): from 10 s (8 atoms, 6×6×6 k-mesh) to 34 s (16 atoms, 108 k-points) on 16 vCPUs, summing to 15 min.", "PBEsol+U single point, 2 runs (8 atoms, spin-polarised): 4 s (98 k-points) and 7 s (7×7×7 k-mesh) on 4 vCPUs (Intel Xeon).", "PBEsol+U relaxation (8 atoms, 98 k-points, spin-polarised, 6 steps): 7 s on 4 vCPUs (Intel Xeon).", "PBEsol+U single point with band energies, 2 runs (8 atoms, 7×7×7 k-mesh, spin-polarised): 10 s (bands at 44 k-points) and 11 s (bands at 93 k-points) on 4 vCPUs (Intel Xeon).", "PBEsol+U DFPT permittivity and Born charges with their ground state (8 atoms, 5×5×5 k-mesh, further k-points of its own for the field's response, spin-polarised): 42 s on 16 vCPUs (Intel Xeon).", "phonopy, phonon spectrum and thermal properties from given force constants (8 atoms): 4 s on 4 vCPUs (AMD EPYC).", "phonopy, phonon density of states from given force constants (8 atoms): 3 s on 4 vCPUs (AMD EPYC).", "phonopy, phonon dispersion from given force constants (8 atoms): 2 s on 4 vCPUs (AMD EPYC).", "Together these used 4.1 vCPU-hours."]}}